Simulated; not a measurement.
{"formula": "Sr2LaSbO6", "space_group": "P2_1/c", "property": "relaxed structure and formation energy", "method": {"name": "r²SCAN", "program": "dft", "known_error": "On oxides and halides in our tests, it missed measured formation enthalpies by 0.07 eV per atom and volumes by 1% on average. Its competing phases and elements may have used any of our builds. Put on one zero, their energies agreed within 0.13 meV per atom in nine of ten, but about one magnetic run in fifty ended in another state."}, "notes": ["A learned potential took the relaxation's first steps, and DFT finished it. No distortion of lower symmetry was looked for, except any that an order of spins or orbitals brings, so the crystal may be unstable against one.", "The values with spin–orbit coupling rest on a further run, with no atom moved. All the others leave it out.", "The hull is built from a list of measured and predicted phases of these elements, in the same method. Most of those were relaxed by a learned potential and then loosely by DFT, which in a few left the potential's cell as it was.", "A label such as O1 counts that element's sites, in the structure's order.", "The gap in r²SCAN is typically 20 to 30% too narrow, by our tests."], "caution": "Some of these results are doubtful; see the notes after them.", "structure": {"cell": {"a": 5.907, "b": 6.055, "c": 10.266, "beta": 124.69}, "sites": [["Sr", "4e", 0.2618, 0.0444, 0.7492], ["La", "2a", 0, 0, 0], ["Sb", "2d", 0.5, 0, 0.5], ["O", "4e", 0.1792, 0.0369, 0.2742], ["O", "4e", 0.2745, 0.6859, 0.0463], ["O", "4e", 0.3758, 0.229, 0.0557]], "relaxed_in": "r²SCAN", "before_relaxation": {"source": "a calculated one from the Materials Project", "space_group": "P2_1/c", "cell": {"a": 5.981, "b": 6.107, "c": 10.333, "beta": 124.5}, "sites": [["Sr", "4e", 0.2674, 0.0429, 0.7507], ["La", "2a", 0, 0, 0], ["Sb", "2d", 0.5, 0, 0.5], ["O", "4e", 0.1715, 0.0392, 0.2742], ["O", "4e", 0.2864, 0.6975, 0.0509], ["O", "4e", 0.3718, 0.2343, 0.0614]]}}, "values": {"formation_energy_eV_per_atom": -2.852, "energy_above_hull_meV_per_atom": 0, "cohesive_energy_eV_per_atom": 5.56, "band_gap_eV": 4.49, "gap_is_direct": false, "least_direct_gap_eV": 4.65, "density_g_per_cm3": 5.85, "volume_Å3_per_atom": 15.1, "magnetic_order": "none", "formation_energy_with_spin_orbit_eV_per_atom": -2.848, "band_gap_with_spin_orbit_eV": 4.49, "least_direct_gap_with_spin_orbit_eV": 4.66, "dimensions_of_bonding": 3, "is_polar": false, "nearest_neighbours_Å": {"Sb–O": 2.0, "La–O": 2.37, "Sr–O": 2.52}, "neighbours": {"Sr": "8 O at 2.52 to 3.03 Å [2 more O at 3.48 to 3.58 Å]", "La": "6 O (2 at 2.37 and 4 at 2.39 Å) [LaO₆ octahedron, angles 86 to 94°]", "Sb": "6 O (4 at 2.00 and 2 at 2.01 Å) [SbO₆ octahedron]", "O1": "1 Sb at 2.00 Å, 1 La at 2.39 Å and 2 Sr at 2.52 and 2.62 Å", "O2": "1 Sb at 2.00 Å, 1 La at 2.37 Å and 3 Sr (1 at 2.54, 1 at 2.83 and 1 at 3.01 Å)", "O3": "1 Sb at 2.01 Å, 1 La at 2.39 Å and 3 Sr (1 at 2.54, 1 at 2.79 and 1 at 3.03 Å)"}, "shortest_distances_of_other_pairs_Å": {"Sr–La": 3.47, "Sr–Sb": 3.48}, "lowest_mixture_of_other_formulas": [{"formula": "Sr5La6Sb4O24", "space_group": "C2/c", "share_of_atoms": 0.557, "formation_energy_eV_per_atom": -2.934, "structure_is_by_analogy": true}, {"formula": "Sr6Sb2O11", "space_group": "P1", "share_of_atoms": 0.407, "formation_energy_eV_per_atom": -2.655, "structure_is_by_analogy": true}, {"formula": "La2O3", "space_group": "P-3m1", "share_of_atoms": 0.036, "formation_energy_eV_per_atom": -3.683, "structure_is_from": "the Materials Project"}], "energy_above_that_mixture_meV_per_atom": -5}, "measured": ["Measured on Sr2LaSbO6 (cubic, Fm-3m): density 5.91 g/cm³."], "notes_on_the_results": {"notes": ["Through its 8 O, Sr shares faces with 1 La and 1 Sb, edges with 4 Sr, 2 La and 2 Sb, and corners with 6 Sr, 1 La and 1 Sb. Through its 6 O, La shares faces with 2 Sr, edges with 4 Sr, and corners with 2 Sr and 6 Sb. Through its 6 O, Sb shares faces with 2 Sr, edges with 4 Sr, and corners with 2 Sr and 6 La.", "The formation energy is relative to fcc Sr (ferromagnetic in r²SCAN, unlike the real metal; the moments lower that metal by about 8 meV per Sr atom), double hcp La, rhombohedral Sb and O₂ molecules.", "Learned potentials relaxed some other structures of this formula and put them higher, and DFT didn't calculate them, so one may still be lower. The nearest are in space groups Pn-3 and Fm-3m, and are estimated to lie about 35 and 100 meV per atom higher.", "The relaxed crystal is itself among the listed phases, one from the Materials Project, and the Materials Project or the COD lists a sample in its space group.", "No moments survive from a start with parallel spins.", "The band gap is indirect, from the zone-boundary point k = (0.5, 0, 0) to Γ. The least direct gap lies at Γ. Here k is in the reciprocal axes of the conventional cell."]}, "run_times": {"relaxation_and_ground_state": ["r²SCAN single point, 3 runs (20 atoms): from 11 s (36 k-points, spin-polarised) to 29 s (140 k-points) on 4 vCPUs, summing to 52 s.", "r²SCAN relaxation (20 atoms, 36 k-points, 5 steps): 13 s on 4 vCPUs (AMD EPYC 9R45).", "r²SCAN single point with band energies, 2 runs (20 atoms, 36 k-points): 10 s (bands at 35 k-points) and 12 s (bands at 97 k-points) on 16 vCPUs (AMD EPYC).", "r²SCAN+SOC single point with band energies (20 atoms, 24 k-points, bands at 12 k-points): 13 s on 16 vCPUs (AMD EPYC).", "Together these used 14 vCPU-minutes."]}}